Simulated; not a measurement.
{"step": "Cu(dmap)2* → Cu(CH3N(CH3)CH2C(CH3)O)(dmap)* + H*", "abbreviations": {"dmap": "1-dimethylamino-2-propoxide, C5H12NO"}, "face": "θ-CuAl₂(101)", "about": "Part of a network of reactions for the thermal atomic layer deposition of CuAl2 on itself. The slab was cut from the crystal at rev-vdW-DF2's lattice (a = 6.044, c = 4.870 Å), and is 6.3 Å thick, with its lowest 42% of atoms held and Al and Cu outermost. In rev-vdW-DF2 its surface energy is 20% above that of the lowest face that was tried, (001), at chemical potentials midway between those of the film's equilibria with its two neighbouring solids. In rev-vdW-DF2's tests of this slab with Cl, CO and an adatom, a finer k-mesh than the energies' moved an energy of adsorption by up to 0.03 eV (2.5%), a wider cell (where the site was the same) by 0.01 eV (1.1%), and more held layers by 0.11 eV (10.4%), where the percentages are of those energies' mean size. By rev-vdW-DF2's static energies this ending would take up more Al even at the film's Al-poor limit, so a lone fragment here binds to a face that would probably be partly covered. The film is taken to be this form of the crystal, though it may grow in another, or be amorphous.", "method": "Plane-wave PAW DFT in our DFT code. rev-vdW-DF2 made the structures and vibrations, from starts that learned potentials proposed, and r²SCAN+rVV10, optB88-vdW and RPBE are single points on those structures. optB88-vdW is close kin to rev-vdW-DF2, so their agreement shows little, and RPBE has no dispersion, so it binds large fragments too weakly. A star marks what is adsorbed. Each fragment is alone in its cell on a clean face, where a film that grows is crowded and rough. Energies are electronic, with no zero-point energy unless they say so. The slab is Al64Cu32, with its lowest 40 atoms held, in a cell of 1.88 nm² by 25 Å, with a dipole correction. Its k-mesh is 2×2 shifted for structures and 2×2 shifted for energies, which are extrapolated from a Gaussian smearing of 0.2 eV. Each energy had a search for lower electronic states. rev-vdW-DF2's also tested for a magnet, and the other methods have spin only where it found one. Wavenumbers are with the slab held still, so by the reduced mass the stretch of a bond to one of its atoms is too low, by up to about half where that atom is much the lighter. Reactants and products are each at their lowest found, and apart, from runs that aren't among those timed here. For a metal complex that any cycle doses, a whole silane, H2, O2, O3 and N2O, that is only among the forms in which it lands from the gas. Free molecules and solids were relaxed in rev-vdW-DF2 too, in cells and meshes of their own, and each method has one cutoff for them and the slab. Atoms count as bonded within 1.22 times the sum of their covalent radii plus 0.1 Å, and hollows of different stacking aren't told apart.", "search": "The learned potential PET-MAD began 18 scans and 40 guesses with the bonds half made, and refined the lowest, which it also tried at 24 other places. Another learned potential climbed from 32 copies of the lowest tops. A second search began from a low pose of Cu(dmap)2* that DFT had relaxed, and DFT also tried pulling that apart. DFT tried 3 of the lowest paths, and a lower one may exist. Moves between sites and conformers are taken to be faster than the step. One calculator jumped between all these structures, which is the likely cause of any warning on its trajectory's energy.", "known_errors": ["Against 15 barriers of small molecules on Ru, Rh, Ir and NiAl, derived from measurements (three are those of functionals that match molecular beams, one of them RPBE), the mean absolute error was 0.41 eV (46% of the mean size) in rev-vdW-DF2, 0.50 (55%) in r²SCAN+rVV10, 0.35 (39%) in optB88-vdW and 0.16 (18%) in RPBE. On average rev-vdW-DF2 put the 7 from the gas 0.56 eV (77%) too low, the 5 splittings on the surface 0.29 eV (31%) too low and the 3 recombinations 0.28 eV (22%) too high. In rev-vdW-DF2, 29 differences between them of over 0.2 eV (0.87 on average) were 58% off, and 86% had the right sign. So rev-vdW-DF2 missed our pass mark (0.2 eV and 25%, with differences under 50% off and 85% right in sign). RPBE met it. Trends between faces are barely tested. No measured case had a halogen, a precursor or a large ligand, or was on Mo or a silicide.", "In all 26 whole reactions that were checked against tabulated enthalpies (of metal halides, carbonyls and RuO₄), all four methods put the way from the gaseous precursor to the film too far uphill, by a mean 1.6 to 1.9 eV a molecule (47% to 57% of the mean size). Their spread doesn't show this error, and how it's shared among the steps is unknown.", "A random 162 steps were searched again on PET-MAD alone, about three times as hard and from another seed. In rev-vdW-DF2 its top was over 0.1 eV lower (about 14% of a typical barrier) in 24, and that much higher in 11. Only 10 of the lower ones were converged saddles that lead to the products, and those were at most 0.5 eV lower.", "As a test of the program alone, VASP made r²SCAN+rVV10 single points on the same structures for 1099 steps of smaller fragments without spin. Its barriers differed from our DFT code's by a mean 0.004 eV (0.6% of their mean size), and by at most 0.03."], "outcome": "The top is a saddle that was converged on DFT's forces, with a negative curvature along its mode. DFT relaxations from its two sides gave the structures before and after it. Those could stop at 0.05 eV/Å, so either may be a shelf and no true minimum.", "top_above_the_reactants_eV": {"rev-vdW-DF2": 1.56, "r²SCAN+rVV10": 1.67, "optB88-vdW": 1.56, "RPBE": 1.54, "range": "0.13 eV, 8% of their mean size (0.11 eV without RPBE)"}, "top_above_the_free_molecule_eV": {"rev-vdW-DF2": -2.55, "r²SCAN+rVV10": -2.6, "optB88-vdW": -2.8, "RPBE": -0.8, "range": "2.00 eV, 91% of their mean size (0.25 eV without RPBE)", "signs": "agree"}, "reaction_energy_eV": {"rev-vdW-DF2": 0.53, "r²SCAN+rVV10": 0.25, "optB88-vdW": 0.61, "RPBE": 0.89, "range": "0.64 eV, 112% of their mean size (0.36 eV without RPBE)", "signs": "agree"}, "rates": {"about": "By transition-state theory, at kT/h over the highest in free energy of the top and the two sides, with no tunnelling, diffusion or count of equivalent paths. Where two fragments meet, a constant is per site, and is to be multiplied by both coverages. The adsorbate's atoms vibrate harmonically on a rigid slab, with imaginary modes and those under 50 cm⁻¹ raised to that, which understates the entropy of what is loosely bound.", "°C": [200, 300, 400], "forward": {"rev-vdW-DF2_zero_point_change_to_the_top_eV": -0.19, "rev-vdW-DF2_prefactor_over_the_top_at_300_°C_per_s": "1.4e+13", "log10_rate_constant_per_s": {"rev-vdW-DF2": [-1.5, 1.1, 3.0], "r²SCAN+rVV10": [-2.7, 0.1, 2.2], "optB88-vdW": [-1.5, 1.1, 3.0], "RPBE": [-1.3, 1.3, 3.2], "range": [1.4, 1.2, 1.0], "range_without_RPBE": [1.2, 1.0, 0.8]}}, "backward": {"rev-vdW-DF2_zero_point_change_to_the_top_eV": -0.04, "rev-vdW-DF2_prefactor_over_the_top_at_300_°C_per_s": "1.4e+14", "log10_rate_constant_per_s": {"rev-vdW-DF2": [3.5, 5.4, 6.8], "r²SCAN+rVV10": [-0.7, 1.9, 3.8], "optB88-vdW": [4.3, 6.1, 7.3], "RPBE": [7.5, 8.8, 9.6], "range": [8.2, 6.9, 5.8], "range_without_RPBE": [5.0, 4.2, 3.5]}}, "from_the_gas": {"about": "Of an ideal gas that is trapped at every collision, and then either leaves or takes this step, on 15 sites a nm².", "collisions_per_site_and_s_at_10_Pa": [4900.0, 4500.0, 4100.0], "log10_chance_per_collision": {"rev-vdW-DF2": [0.0, 0.0, 0.0], "r²SCAN+rVV10": [0.0, 0.0, 0.0], "optB88-vdW": [0.0, 0.0, 0.0], "RPBE": [0.0, 0.0, 0.0], "range": [0.0, 0.0, 0.0], "range_without_RPBE": [0.0, 0.0, 0.0]}}}, "in_rev-vdW-DF2": {"apart": {"Cu(dmap)2*": "Cu to 2 Al and 1 Cu; O to 1 Al; O to 1 Al and 1 Cu", "Cu(CH3N(CH3)CH2C(CH3)O)(dmap)*": "Cu to 2 Al and 1 Cu; O to 1 Al (×2); C to 1 Cu; N to 1 Al", "H*": "H to 1 Al and 1 Cu"}, "along_the_path": {"before": {"eV_against_the_top_on_the_structures_mesh": -0.41, "parting_C25–H26_Å": 1.15, "bonded": "Cu to 2 Al and 1 Cu; O to 2 Al"}, "top": {"eV_against_the_top_on_the_structures_mesh": 0.0, "parting_C25–H26_Å": 1.82, "bonded": "Cu to 2 Al and 1 Cu; O to 2 Al; H to 1 Al"}, "after": {"eV_against_the_top_on_the_structures_mesh": -0.32, "parting_C25–H26_Å": 3.06, "bonded": "Cu to 2 Al and 1 Cu; O to 2 Al; H to 1 Al and 1 Cu"}}, "at_the_top": {"bonds_to_the_slab_Å": {"Cu1–Al(s)": [2.45, 2.53], "Cu1–Cu(s)": [2.48], "O8–Al(s)": [1.87, 1.99], "H26–Al(s)": [1.67]}, "own_bonds_Å": {"C2–C6": 1.52, "C6–O8": 1.45, "C6–C9": 1.53, "Cu1–N12": 2.21, "C9–N12": 1.48, "N12–C13": 1.48, "N12–C17": 1.48, "C21–C25": 1.51, "Cu1–O27": 2.03, "C25–O27": 1.26, "C25–C28": 1.52, "C28–N31": 1.46, "N31–C32": 1.46, "N31–C36": 1.46}, "bader_charge_e": -1.76, "bader_charges_e": {"Cu1": -0.13, "C2": 0.01, "C6": 0.46, "O8": -1.43, "C9": 0.29, "N12": -0.94, "C13": 0.3, "C17": 0.28, "C21": 0.02, "C25": 0.84, "O27": -1.17, "C28": 0.32, "N31": -0.95, "C32": 0.33, "C36": 0.34}, "work_function_eV": {"clean": 4.58, "with_it": 3.52}, "d_band_centre_of_the_bonded_atoms_when_clean_eV": -3.3, "largest_move_of_a_slab_atom_Å": 0.57, "wavenumbers_cm-1": "264i 21 33 47 59 66 79 85 88 104 114 119 140 145 159 167 175 187 192 212 221 236 244 256 260 291 299 316 332 347 366 410 422 425 440 470 522 532 563 564 674 784 825 836 838 902 912 914 949 988 1006 1014 1016 1031 1043 1079 1079 1085 1113 1117 1150 1151 1168 1208 1223 1248 1254 1273 1284 1317 1333 1335 1358 1367 1381 1385 1390 1400 1407 1417 1423 1424 1426 1430 1431 1434 1437 1440 1442 1445 1450 1455 1462 1553 2810 2816 2833 2874 2886 2892 2906 2932 2937 2937 2965 2972 2975 2985 3000 3001 3007 3012 3022 3039 3043 3052 3061", "structure_Å": "Cu1 0.00 0.00 1.46; C2 3.99 -2.62 3.05; H3 3.93 -3.69 2.76; H4 4.01 -2.57 4.15; H5 4.94 -2.22 2.66; C6 2.81 -1.84 2.51; H7 2.89 -0.79 2.84; O8 2.85 -1.82 1.05; C9 1.48 -2.44 2.95; H10 1.60 -2.94 3.94; H11 1.22 -3.23 2.22; N12 0.35 -1.49 3.05; C13 0.48 -0.73 4.31; H14 1.40 -0.13 4.29; H15 -0.38 -0.06 4.43; H16 0.53 -1.42 5.17; C17 -0.90 -2.29 3.10; H18 -1.01 -2.85 2.16; H19 -0.88 -3.00 3.95; H20 -1.76 -1.61 3.22; C21 -3.52 1.36 3.72; H22 -3.16 1.38 4.76; H23 -4.30 2.13 3.61; H24 -3.94 0.37 3.51; C25 -2.34 1.63 2.82; H26 -3.40 1.70 1.34; O27 -1.55 0.68 2.59; C28 -1.90 3.08 2.65; H29 -2.78 3.70 2.45; H30 -1.22 3.15 1.77; N31 -1.27 3.54 3.89; C32 0.14 3.17 3.96; H33 0.26 2.10 3.79; H34 0.75 3.70 3.19; H35 0.54 3.42 4.95; C36 -1.44 4.98 4.07; H37 -1.00 5.28 5.04; H38 -2.51 5.23 4.08; H39 -0.94 5.57 3.27; Al(s) -1.21 0.10 -0.76; Cu(s) 0.87 1.56 -0.26; Al(s) 1.81 -0.70 -0.02; Al(s) 3.75 -2.92 -0.33; Al(s) -3.80 2.45 -0.10"}}, "notes": ["Whatever has over nine atoms other than H is in a wider cell than the rest. Each energy is taken against its own cell's clean slab."], "doubts": ["Some of these results are doubtful; see the notes after them."], "notes_on_the_results": {"doubts": ["On PET-MAD the molecule broke as it landed in 27 of 112 tries, so it probably also has a faster way to split than this one."]}, "run_times": ["a search for a fragment's poses with the learned potential PET-MAD (135 atoms): 2,232 s on 16 vCPUs (Intel Xeon).", "a search for a step's saddles with the learned potential PET-MAD, 2 runs (135 atoms): 3,523 to 3,550 s each on 16 vCPUs (AMD EPYC, Intel Xeon).", "rev-vdW-DF2 search for a saddle and its ends in our DFT code, with the learned potential PET-MAD choosing the steps, 4 runs (135 atoms): 1,452 to 14,642 s each on 16 vCPUs (AMD EPYC, Intel Xeon).", "rev-vdW-DF2 relaxation of a slab in our DFT code (96 atoms): 142 s on 16 vCPUs (Intel Xeon).", "rev-vdW-DF2 single point on a slab in our DFT code, with a search for lower electronic states, 3 runs (96 to 135 atoms): 40 to 200 s each on 16 vCPUs (AMD EPYC, Intel Xeon).", "r²SCAN+rVV10 single point on a slab in our DFT code, with a search for lower electronic states, 2 runs (96 to 135 atoms): 120 to 136 s each on 16 vCPUs (AMD EPYC, Intel Xeon).", "optB88-vdW single point on a slab in our DFT code, with a search for lower electronic states, 2 runs (96 to 135 atoms): 31 to 58 s each on 16 vCPUs (AMD EPYC).", "RPBE single point on a slab in our DFT code, with a search for lower electronic states, 2 runs (96 to 135 atoms): 27 to 53 s each on 16 vCPUs (AMD EPYC).", "searches for saddles and their ends with a learned potential, and not DFT (135 atoms): 41 s on one shared H100.", "rev-vdW-DF2 force constants of an adsorbate by finite differences in our DFT code, 7 runs (135 atoms): 721 to 1,793 s each on 16 vCPUs (AMD EPYC, Intel Xeon)."]}